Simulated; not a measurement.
{"formula": "TlLaSe2", "space_group": "P6_3/mmc", "property": "electric field gradients and quadrupole couplings", "method": {"name": "r²SCAN+rVV10", "program": "dft", "known_error": "In our tests on 74 crystals, 83 quadrupole couplings of various elements lay typically 10% from the measured ones, and within 25% four times in five, though small ones can be far off."}, "notes": ["The gradients are for atoms at rest. Vzz is the tensor's principal value of largest size. A coupling is the size of eQVzz/h, for the isotope's tabulated quadrupole moment Q (Stone, IAEA, INDC(NDS)-0833, 2021).", "Spin–orbit coupling is left out, which can move the gradients at and beside Tl. In our tests it moved some heavy elements' by next to nothing, and Bi's in Bi₂Se₃ by over half.", "We haven't compared a gradient at Tl with measurement, so the known error doesn't cover it.", "The remaining notes are on the crystal's structure and ground state.", "The gap in r²SCAN+rVV10 is typically 20 to 30% too narrow, by our tests.", "With spin–orbit coupling a gap in r²SCAN+rVV10 is usually too narrow, so it needn't be nearer the real one than the gap without."], "structure": {"cell": {"a": 4.373, "c": 15.337}, "sites": [["Tl", "2c", "1/3", "2/3", 0.25], ["La", "2a", 0, 0, 0], ["Se", "4f", "1/3", "2/3", 0.6071]], "relaxed_in": "r²SCAN+rVV10", "starting_structure": "a calculated one from the Alexandria database"}, "values": {"sites": {"Tl": {"Vzz_1e21_V_per_m2": -5.7, "asymmetry": 0.0}, "La": {"Vzz_1e21_V_per_m2": 3.48, "asymmetry": 0.0, "Vzz_axis": "along c", "isotope": "139La", "quadrupole_coupling_size_MHz": 17.3, "highest_NQR_line_MHz": 3.71}, "Se": {"Vzz_1e21_V_per_m2": 1.68, "asymmetry": 0.0}}}, "ground_state": {"method": "r²SCAN+rVV10", "program": "dft", "energy_above_hull_meV_per_atom": 7, "magnetic_order": "none"}, "notes_on_the_results": {"notes": ["The remaining notes are on the crystal's structure and ground state.", "The crystal lies 7 meV per atom above another structure of this formula, one built by analogy with a form of TlPrSe₂, in space group R-3m."]}, "run_times": {"this_property": ["r²SCAN+rVV10 single point with electric field gradients (8 atoms, 243 k-points): 23 s on 4 vCPUs (Intel Xeon)."]}}